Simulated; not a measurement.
{"formula": "BiBr2F", "space_group": "Immm", "property": "effective masses", "method": {"name": "r²SCAN+rVV10 without spin–orbit coupling or phonons, as the bare bands' conductivity masses, averaged over each edge's carriers at 300 K", "program": "The DFT code and BoltzTraP2 26.3.1", "known_error": "Without spin–orbit coupling, masses in compounds of Tl, Pb, Bi, Po or At can be far off, and in our tests on two lead chalcogenides were about four times the measured ones or more."}, "notes": ["The layers lie in the ab plane.", "A carrier's mass is the harmonic mean over directions.", "The distance to the next band is the least at one k-point, among the states within 0.1 eV of the edge.", "Spin–orbit coupling on its heavy atoms can change the masses markedly.", "Coordinates of k are in the reciprocal axes of the conventional cell.", "The remaining notes are on the crystal's structure and ground state.", "Without spin–orbit coupling, the gap in r²SCAN+rVV10 of a compound of Pb, Bi or Po can be far wider than the real one, as it is in PbTe and Bi₂Te₃.", "With spin–orbit coupling a gap in r²SCAN+rVV10 is usually too narrow, so it needn't be nearer the real one than the gap without."], "structure": {"cell": {"a": 4.164, "b": 4.509, "c": 12.553}, "sites": [["Bi", "2a", 0, 0, 0], ["Br", "4j", 0.5, 0, 0.1584], ["F", "2d", 0.5, 0, 0.5]], "relaxed_in": "r²SCAN+rVV10", "starting_structure": "a calculated one, made by putting other elements into a structure from the Materials Project or the Crystallography Open Database and relaxing it with the learned potential PET-OMat"}, "values": {"electron_mass_mₑ": 0.58, "electron_masses_by_direction_mₑ": {"along a": 0.23, "along c": 1.4, "along b": 3.8}, "electron_mass_within_layers_mₑ": 0.44, "electron_density_of_states_mass_mₑ": 2.2, "effective_density_of_conduction_states_at_300_K_per_cm3": 7.9e+19, "conduction_bottom_at": "near k = (0, 0.3, 1)", "distance_to_the_next_conduction_band_eV": 0.76, "hole_mass_mₑ": 2.0, "hole_masses_by_direction_mₑ": {"along b": 1.1, "along a": 2.3, "along c": 6.2}, "hole_mass_within_layers_mₑ": 1.5, "hole_density_of_states_mass_mₑ": 6.5, "effective_density_of_valence_states_at_300_K_per_cm3": 4.2e+20, "valence_top_at": "near k = (0.21, 0.45, 0)", "distance_to_the_next_valence_band_eV": 0.53}, "ground_state": {"method": "r²SCAN+rVV10", "program": "dft", "energy_above_hull_meV_per_atom": 60, "magnetic_order": "none"}, "notes_on_the_results": {"notes": ["The remaining notes are on the crystal's structure and ground state.", "The crystal's relaxation began in space group C2/m with 4 atoms in the primitive cell, and ended within 0.03 Å of the higher symmetry of space group Immm."]}, "run_times": {"this_property": ["r²SCAN+rVV10 single point with band energies, 7 runs (4 atoms, 72 k-points): from 5 s (bands at 2 k-points) to 22 s (bands at 320 k-points) on 4 vCPUs (Intel Xeon), summing to 94 s.", "BoltzTraP2, band interpolation and Boltzmann transport (4 atoms, 3 bands, 617 irreducible k-points): 40 s on 4 vCPUs (Intel Xeon).", "Together these used 8.9 vCPU-minutes."]}}